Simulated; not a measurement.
{"formula": "YNiGa3", "space_group": "I-4m2", "property": "electric field gradients and quadrupole couplings", "method": {"name": "r²SCAN", "program": "our DFT code", "known_error": "In our tests on 74 crystals, 83 quadrupole couplings of various elements lay typically 10% from the measured ones, and within 25% four times in five, though small ones can be far off."}, "notes": ["The gradients are for atoms at rest. Vzz is the tensor's principal value of largest size. A coupling is the size of eQVzz/h, for the isotope's tabulated quadrupole moment Q (Stone, IAEA, INDC(NDS)-0833, 2021). A site's number counts its element's sites in the structure's order.", "The gradient at Ni is less sure than the known error says. In our repeats of gradients over 0.3 × 10²¹ V/m² that passed our other checks, our DFT code's and VASP's sizes differed by over a quarter at 17 of 48 sites of Ni and 12 of 44 of Ir, against 4% of all others."], "caution": "Some of these results are doubtful; see the notes after them.", "values": {"sites": {"Y": {"Vzz_1e21_V_per_m2": 2.69, "asymmetry": 0.0}, "Ni": {"Vzz_1e21_V_per_m2": -0.46, "asymmetry": 0.0, "isotope": "61Ni", "quadrupole_coupling_size_MHz": 1.81, "highest_NQR_line_MHz": 0.905}, "Ga1": {"Vzz_1e21_V_per_m2": -1.62, "asymmetry": 0.0, "Vzz_axis": "along c", "isotope": "69Ga", "quadrupole_coupling_size_MHz": 6.68, "highest_NQR_line_MHz": 3.34}, "Ga2": {"Vzz_1e21_V_per_m2": -2.48, "asymmetry": 0.16, "Vzz_axis": "at right angles to c", "isotope": "69Ga", "quadrupole_coupling_size_MHz": 10.3, "highest_NQR_line_MHz": 5.15}}}, "structure": {"cell": {"a": 4.02, "c": 10.553}, "sites": [["Y", "2a", 0, 0, 0], ["Ni", "2c", 0, 0.5, 0.25], ["Ga", "2d", 0, 0.5, 0.75], ["Ga", "4e", 0, 0, 0.3839]], "relaxed_in": "r²SCAN", "starting_structure": "a guess, made by putting other elements into a known structure and scaling its cell"}, "ground_state": {"method": "r²SCAN", "program": "our DFT code", "energy_above_hull_meV_per_atom": 68, "magnetic_order": "none"}, "notes_on_the_results": {"notes": ["By Löwdin's projections, Ga1's p orbital along the axis of Vzz holds 0.80 electrons, and the two across it 0.78 each on average; Ga2's p orbital along the axis of Vzz holds 0.92 electrons, and the two across it 0.78 each on average. These counts move charge from anions to cations, so they compare only between sites with like neighbours, and to about 0.03 electron. In our tests an imbalance of under 0.2 electron followed the gradient poorly.", "At Y and Ni, a coarser mesh of k-points may change the gradient by up to a quarter, or by 0.04 × 10²¹ V/m² where it is small.", "The remaining notes are on the crystal's structure and ground state.", "Another structure of this formula, one built by analogy with a form of YNiAl₃, in space group Pnma, lies 53 meV per atom below the crystal."]}, "run_times": {"this_property": ["Our DFT code, r²SCAN single point with electric field gradients, 2 runs (5 atoms): 47 s (2,048 k-points) and 51 s (4,608 k-points) on 4 vCPUs (Intel Xeon).", "Our DFT code, r²SCAN single point (5 atoms, 972 k-points): 40 s on 4 vCPUs (Intel Xeon).", "Together these used 9.2 vCPU-minutes."]}}